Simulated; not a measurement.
{"formula": "In", "space_group": "I4/mmm", "property": "relaxed structure and ground state", "method": {"name": "MS2", "program": "VASP 6.6.1", "in_general": "The crystal is relaxed with density functional theory in VASP, a plane-wave PAW code, using MS2, a meta-GGA functional, with spin. DFT starts from a learned potential's guess (PET-MAD or PET-OMat) where that lies near the starting structure, and from the starting structure too where the guess goes far. A few collinear magnetic orders are tried wherever a moment survives, and the relaxation keeps the starting symmetry unless such an order lowers it. All this is at 0 K, for perfectly ordered crystals, without zero-point energy, spin–orbit coupling, a Hubbard U or long-range dispersion forces. VASP gives the energies, forces and stresses, and our own optimiser moves the atoms and the cell, with the stress corrected for the finite cutoff. In our tests, runs on one structure settled in states up to 0.17 eV per atom apart, and volumes were up to 8% too small."}, "values": {"volume_Å3_per_atom": 25.36, "density_g_per_cm3": 7.52, "formation_energy_eV_per_atom": 0.0, "band_gap_eV": 0.0, "magnetic_order": "none"}, "structure": {"cell": {"a": 3.177, "c": 5.026}, "sites": [["In", "2a", 0, 0, 0]], "relaxed_in": "MS2", "starting_structure": "a measured one from the Crystallography Open Database", "before_relaxation": {"space_group": "I4/mmm", "cell": {"a": 3.251, "c": 4.947}, "sites": [["In", "2a", 0, 0, 0]]}}, "measured": ["Measured at an unlisted temperature: a = 3.251 Å and c = 4.947 Å (Moshopoulou et al., Acta Crystallographica B, 2006; COD 2100456). The relaxed volume is 3.0% smaller."], "notes_on_the_results": {"notes": ["Relaxed In: space group I4/mmm, 1 atom in the primitive cell, 25.36 Å³ per atom, 7.52 g/cm³", "Neighbours: In has 12 In (4 at 3.18 and 8 at 3.37 Å) [cuboctahedron].", "Formation energy: 0.000 eV per atom, from tetragonal In (space group I4/mmm).", "Magnetism: no moments survive from a start with parallel spins.", "Band gap (MS2): none, so it is a metal. The density of states at the Fermi level, averaged over about 0.1 eV, is 0.41 per eV per atom."]}, "run_times": {"this_calculation": ["VASP, MS2 single point (1 atom, 200 k-points, spin-polarised, light settings): 34 s on 4 vCPUs (Intel Xeon).", "The learned potential PET-OMat, finite-difference Hessian to precondition DFT's relaxation, 2 runs (1 atom): 9 to 10 s each on 4 vCPUs (AMD EPYC).", "VASP, MS2 relaxation, 2 runs (1 atom, 6 steps): 2.7 min (2,000 k-points) and 4.7 min (17×17×17 k-mesh) on 4 vCPUs.", "VASP, MS2 single point with band energies (1 atom, 12×12×12 k-mesh, bands at 424 k-points): 58 s on 4 vCPUs (AMD EPYC).", "Together these used 37 vCPU-minutes."]}}